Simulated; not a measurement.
{"formula": "CaGa2O4", "space_group": "Ama2", "property": "Pockels effect", "method": {"name": "r²SCAN perturbation theory for χ⁽²⁾, the Raman tensors, the Born charges and the vibrations at Γ, in a clamped cell at 0 K and at low optical frequency", "program": "The DFT code, with our own scripts for combining those by Veithen, Gonze and Ghosez's formula", "known_error": "In our tests of χ⁽²⁾, from which the electrons' part follows, on 17 crystals with gaps over 1.5 eV in r²SCAN, a main entry was typically 15% from the one measured with infrared light and at worst 3 times it, in NaNO₂, and small entries were far rougher."}, "notes": ["The electrons' response keeps r²SCAN's own gap, which is about 3.3 eV on its k-mesh, though a mesh can miss the band edges. The electrons' part of r doesn't rest on the vibrations, and is given for its own best directions.", "The remaining notes are on the crystal's structure and ground state.", "The gap in r²SCAN is typically 20 to 30% too narrow, by our tests."], "caution": "Some of these results are doubtful; see the notes after them.", "values": {"largest_r_pm_per_V": null, "largest_n3r_pm_per_V": null, "largest_n3r_over_the_permittivity_along_the_field_pm_per_V": null, "largest_electrons_part_pm_per_V": 0.54, "refractive_indices_for_light_polarised": {"along a": 1.772, "along b": 1.778, "along c": 1.814}}, "measured": ["Measured on Ca(GaO2)2 (phase not stated): refractive index 1.751 (at 589 nm, least principal value).", "Measured on Ca(GaO2)2 (phase not stated): refractive index 1.778 (at 589 nm, greatest principal value)."], "structure": {"cell": {"a": 8.401, "b": 8.631, "c": 5.279}, "sites": [["Ca", "4b", 0.25, 0.0184, 0], ["Ga", "8c", 0.0525, 0.1807, 0.4501], ["O", "4a", 0, 0, 0.2836], ["O", "4b", 0.25, 0.2362, 0.323], ["O", "8c", 0.0662, 0.1675, 0.7941]], "relaxed_in": "r²SCAN", "starting_structure": "a calculated one from the Open Quantum Materials Database"}, "ground_state": {"method": "r²SCAN", "program": "dft", "energy_above_hull_meV_per_atom": 53, "magnetic_order": "none"}, "notes_on_the_results": {"notes": ["No r is given. A vibration at Γ is imaginary, at 52i cm⁻¹, so in r²SCAN the crystal would distort, unless zero-point motion or heat holds it. The ions' response is given only at a minimum. That vibration's kinetic energy is 63% O and 31% Ga. Moving the atoms along the vibration at 52i cm⁻¹ would lower the space group to Cc.", "The remaining notes are on the crystal's structure and ground state.", "The crystal lies 53 meV per atom above another structure of this formula, a measured one (COD 2002270) in space group Pna2_1."]}, "run_times": {"this_property": ["r²SCAN DFPT Raman tensors and χ⁽²⁾ with their ground state (14 atoms, 18 k-points, 75-point k-mesh for the density and further k-points of its own for the field's response): 51 s on 16 vCPUs (Intel Xeon).", "r²SCAN DFPT Γ-point phonons, permittivity and Born charges with their ground state (14 atoms, 48 k-points, further k-points of its own for the field's response): 37 s on 16 vCPUs (Intel Xeon).", "Together these used 23 vCPU-minutes."]}}